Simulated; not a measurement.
{"formula": "LaPdAgSn2", "space_group": "I-4m2", "property": "orbital make-up of the electronic states", "method": {"name": "r²SCAN, with Löwdin's projections of the states", "program": "our DFT code", "known_error": "In our tests on 61 crystals, our DFT code and VASP agreed within 0.05 eV on a centre and 1 point on a share nine times in ten, but another choice of orbitals often changes a share by 10 to 60% of itself, and typically moves a centre by 0.1 eV, or by 0.3 for an early metal's d and 0.7 for a metal's p."}, "notes": ["Our DFT code projects the states on free atoms' orbitals, made orthogonal by Löwdin's method, and our own script averages over energy, so counts and shares are approximate.", "A shell's centre is the mean energy of the middle 80% of its filled states, over all its element's atoms, and its marks are the means around their 10% and 90% points. Its count includes its share of the bonds, so a formally empty shell has one too.", "Energies are from the Fermi level, and states are counted down to −12 eV, or −17 for La 5d, Sn 5s and Sn 5p. A shell may have gaps between its marks, so its centre is a mean and needn't be a level. Weight in a distant band can pull a mark far out, and the centre too.", "Densities of states are of both spins, and are converged to about 5%, except beside narrow peaks and in dips. Those at the Fermi level are averaged over about 0.1 eV, so beside a steep edge they take in its tail.", "The rest of the states lies in shells that aren't named, such as most elements' outer s, or in no orbital, as between the atoms. Most metals' empty p shells aren't projected on, so their neighbours' counts and shares take in part of that weight.", "The d shell of La is wide enough to take in part of the neighbours' states, so its weight in the filled states and at the Fermi level can be too high.", "The f shell of La is empty in the free atom, so its count is mixed in from other states, and its weight in the filled states and at the Fermi level depends much on the projection.", "These states are calculated without spin–orbit coupling, which would split Sn 5p."], "structure": {"cell": {"a": 4.607, "c": 11.219}, "sites": [["La", "2a", 0, 0, 0], ["Pd", "2c", 0, 0.5, 0.25], ["Ag", "2d", 0, 0.5, 0.75], ["Sn", "4e", 0, 0, 0.3751]], "relaxed_in": "r²SCAN", "starting_structure": "a guess, made by putting other elements into a structure that a learned potential had relaxed, and scaling its cell"}, "values": {"filled_shells": {"La 5d": {"electrons_per_atom": 2.1, "centre_eV": -1.97, "lower_mark_eV": -6.7, "upper_mark_eV": -0.3}, "La 4f": {"electrons_per_atom": 0.1, "centre_eV": -1.52, "lower_mark_eV": -4.8, "upper_mark_eV": -0.2}, "Pd 4d": {"electrons_per_atom": 9.4, "centre_eV": -2.96, "lower_mark_eV": -4.0, "upper_mark_eV": -1.5}, "Ag 4d": {"electrons_per_atom": 9.8, "centre_eV": -5.35, "lower_mark_eV": -5.9, "upper_mark_eV": -4.2}, "Sn 5s": {"electrons_per_atom": 1.4, "centre_eV": -7.77, "lower_mark_eV": -9.3, "upper_mark_eV": -2.6}, "Sn 5p": {"electrons_per_atom": 2.9, "centre_eV": -2.76, "lower_mark_eV": -5.9, "upper_mark_eV": -0.6}}, "states_at_the_fermi_level_per_eV_per_atom": 0.38, "mean_states_per_eV_per_atom_in_ranges_from_the_fermi_level": {"−1.5 to 0 eV": 0.61, "−0.3 to 0 eV": 0.4, "0 to 0.3 eV": 0.38, "0 to 1.5 eV": 0.41}, "shares_at_the_fermi_level_percent": {"Sn 5p": 35, "La 5d": 34, "Pd 4d": 11, "La 4f": 5, "Sn 5s": 4, "Ag 4d": 3, "the rest": 8}, "states_at_the_fermi_level_per_eV_per_atom_of_its_element": {"La 5d": 0.63, "La 4f": 0.097, "Pd 4d": 0.22, "Ag 4d": 0.06, "Sn 5s": 0.042, "Sn 5p": 0.33}}, "ground_state": {"method": "r²SCAN", "program": "our DFT code", "energy_above_hull_meV_per_atom": 56, "magnetic_order": "none"}, "notes_on_the_results": {"notes": ["Within 1.5 eV of the Fermi level the density of states, per eV and atom and averaged over about 0.1 eV, is highest (1.11) at the upper end of that range. Within 1.5 eV of the Fermi level it is lowest (0.20) at +0.90 eV.", "The remaining notes are on the crystal's structure and ground state.", "The crystal lies 56 meV per atom above another structure of this formula, one from OQMD in space group P4/nmm."]}, "run_times": {"this_property": ["Our DFT code, r²SCAN single point with density of states (5 atoms, 8×8×8 k-mesh, 16×16×16 k-mesh for the density of states): 53 s on 4 vCPUs (AMD EPYC)."]}}